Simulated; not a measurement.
{"formula": "MgPdZn2", "space_group": "I4/mmm", "property": "optical response and colour of a metal", "method": {"name": "r²SCAN", "program": "dft", "known_error": "In our tests on 21 metals, its reflectance near 633 nm missed the measured one by 4 percentage points in the median, but by 19 to 28 in copper, TiN and AuAl₂, and in an earlier test by 38 in VN."}, "notes": ["The spectrum is that of independent particles, without local fields or spin–orbit coupling. The free electrons' damping isn't calculated, but taken as 0.1 eV. The transitions between bands are smeared by 0.1 eV, and their lifetimes, which would smooth peaks and dips, are left out.", "A reflectance is a flat surface's at normal incidence, and the colour is that of its mirror reflection in daylight. They and ε are means over polarisations. The film is free-standing and has that mean ε, and the sunlight is AM1.5G. The sphere is far smaller than the wavelength, and a value for a range is a mean over photon energy.", "The lowest plasmon is taken as the first energy at which ε₁ rises through zero with an ε₂ under 2, or under 5 if that zero is sharp. The strongest peak of energy loss can lie far higher. Over 8 eV ε₁ often grazes zero, so the plasmon can be many eV wide, and another zero could have counted. Its energy hasn't been tested against measurement."], "values": {"unscreened_plasma_energy_of_free_electrons_eV": 6.81, "least_unscreened_plasma_energy_over_polarisations_eV": 5.23, "polarisation_of_plasmon_and_onset": "across c", "lowest_plasmon_eV": 13.86, "interband_onset_eV": null, "reflectance_percent": {"450 nm": 64, "550 nm": 62, "633 nm": 63, "650 nm": 64}, "permittivity_at_633_nm": {"ε1": -6.4, "ε2": 21}, "interband_ε2": {"0.5 eV": 5.7, "0.75 eV": 10, "1 eV": 15, "1.25 eV": 31, "1.5 eV": 30, "2 eV": 20, "3 eV": 11, "5 eV": 5.9}, "plasmonic_quality_−ε1/ε2_at_633_nm": 0.3, "colour_CIELAB": {"L*": 83, "a*": 1, "b*": -1, "C*": 2}, "sunlight_absorbed_by_an_opaque_piece_percent": 33, "daylight_through_a_10_nm_film_percent": 21, "width_of_hyperbolic_range_eV": 0.0, "absorption_of_a_small_sphere_in_water_um2_per_um3": {"400 to 700 nm": 15, "700 to 1350 nm": 3.9}, "mean_interband_ε2_from_800_to_2500_nm": 19}, "structure": {"cell": {"a": 3.796, "c": 8.197}, "sites": [["Mg", "2a", 0, 0, 0], ["Pd", "2b", 0, 0, 0.5], ["Zn", "4d", 0, 0.5, 0.25]], "relaxed_in": "r²SCAN", "starting_structure": "a calculated one from the Open Quantum Materials Database"}, "ground_state": {"method": "r²SCAN", "program": "dft", "energy_above_hull_meV_per_atom": 19, "magnetic_order": "none"}, "notes_on_the_results": {"notes": ["The free electrons' plasma energy is 6.81 eV (7.5 across c and 5.2 along c). The plasmon is given for light polarised across c, where the crystal conducts best. With the transitions between bands, the lowest plasmon lies at 13.86 eV, where that polarisation's ε₁ rises through zero and ε₂, with the free electrons' part, is 1.0.", "Up to 8 eV, the mean ε₂ of the transitions between bands has a local peak of 35 at 1.4 eV. For light polarised across c, the ε₂ of the transitions between bands is already over 1 at 0.3 eV, the lowest energy that is looked at, so no onset is given. A clear window, in which it stays under 1 just above the plasmon, is looked for only where the plasmon lies under 5 eV.", "At 633 nm, by axis, ε is −10 + 16i across c and 1.3 + 30i along c. Depending on the polarisation, it reflects 65% across c and 59% along c, a contrast of 6 points.", "The absorption of a small sphere of it in water has no strong, clear peak between 0.5 and 5 eV, but rises to 97 μm² per μm³ by 5 eV. The sphere's plasmon needs ε₁ near −3.5 and a small ε₂.", "From 0.94 eV to 2.00 eV, ε₁ is negative for one polarisation and positive for another. But to count as hyperbolic it has to be larger in size than ε₂ in both, and no such range is 0.05 eV wide. Within that stretch it comes nearest at 1.07 eV, where ε is −18 + 24i across c and 9.2 + 13i along c."]}, "run_times": {"this_property": ["r²SCAN single point with independent-particle optics (4 atoms, 972 k-points, 24 empty bands, k·p interpolation between the k-points): 4.3 min on 4 vCPUs (AMD EPYC)."]}}